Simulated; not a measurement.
{"formula": "Si2CN4", "space_group": "Aea2", "property": "a dopant's or impurity's charge states, levels and formation energy", "of": {"defect": "O on N's site", "site": ["N", "8b", 0.0282, 0.0856, 0.0553]}, "series": ["Guests on N's site in Si2CN4 (Aea2)", "O on N's site in different crystals"], "results": {"r²SCAN": {"method": {"name": "r²SCAN supercell at one k-point, searched from several starting structures in PBEsol, corrected for its size, and set against HSE06's band edges, with the energies of the states that are stable or nearly so from a larger supercell of 168 atoms", "program": "VASP 6.6.1 for the supercells and the alignment of the band edges, and our DFT code for the host's permittivities, gap in HSE06 and competing phases, with our own scripts for the search, the relaxations and the size correction", "known_error": "As it's run here, 16 levels of single donors were 0.12 eV from measured ones on average, or 39% of their mean depth. It gave no value for 4 more, which may be the harder ones. The tests of the method as it's run here weren't blind: the calculation, and our rules for which values count, were refined after results on those cases had been seen, though nothing was fitted to them. With earlier builds and no larger supercell, a blind test missed our pass mark on 20 donors, whose depths were 0.15 eV from measured ones on average (75% of the mean depth). Formation energies were checked only for 8 interstitial 3d metals in Si, and were 0.43 eV (16%) from measured ones on average, and mostly too low.", "formation_energies": "They are VASP's, all shifted by under 0.01 eV, which is our DFT code's difference from it on single points at a charge of 0, each with its own elements. That is because VASP's PAW files here are lighter."}, "values": {"host_band_gap_in_HSE06_eV": 5.77, "stable_charges": [1, 0, -1], "further_charges_may_be_stable": true, "transition_levels": [{"charges": "+1/0", "above_valence_band_eV": 2.69, "below_conduction_band_eV": 3.08}, {"charges": "0/-1", "above_valence_band_eV": 3.4, "below_conduction_band_eV": 2.37}], "formation_energy_with_fermi_level_at_valence_band_top_eV": {"+1": 0.2, "0": 2.88, "-1": 6.29}, "formation_energy_with_fermi_level_in_mid_gap_eV": 2.88, "growth_for_these_energies": {"chemical_potentials_from_elements_at_0_K_eV": {"O": -3.17, "N": 0.0}, "in_equilibrium_with": ["the phases into which the crystal would decompose, in its place", "solid Si₃N₄ from the Materials Project", "solid Si₂ON₂ from the Materials Project"]}, "unpaired_electrons": {"+1": 0, "0": 1, "-1": 0}, "capture_of_a_carrier": {"charge_before": 1, "captures": "electron", "zero_phonon_line_eV": 3.08, "relaxation_energy_eV": null, "mean_phonon_energy_meV": null, "huang_rhys_factor": null, "classical_barrier_to_nonradiative_capture_eV": null, "emission_peak_if_radiative_eV": null, "emission_width_at_300_K_eV": null}}, "bader_charges": {"method": "Bader's partition of r²SCAN's density in our DFT code, on VASP's structures and spins, in units of e. They are usually much smaller than formal charges.", "by_the_cell's_charge": {"+1": {"guest": -1.39, "atom_that_it_replaces": -1.81, "nearest_neighbours": [{"element": "Si", "count": 1, "mean_charge": 3.24, "in_the_perfect_crystal": 3.25}, {"element": "C", "count": 1, "mean_charge": 2.12, "in_the_perfect_crystal": 1.94}]}, "0": {"guest": -1.41, "atom_that_it_replaces": -1.81, "nearest_neighbours": [{"element": "Si", "count": 1, "mean_charge": 3.25, "in_the_perfect_crystal": 3.25}, {"element": "C", "count": 1, "mean_charge": 1.48, "in_the_perfect_crystal": 1.94}]}, "−1": {"guest": -1.43, "atom_that_it_replaces": -1.81, "nearest_neighbours": [{"element": "Si", "count": 1, "mean_charge": 3.25, "in_the_perfect_crystal": 3.25}, {"element": "C", "count": 1, "mean_charge": 1.41, "in_the_perfect_crystal": 1.94}]}}}, "second_code": {"method": "Our DFT code repeated the stable states in r²SCAN as single points on VASP's structures and spins, with its own PAW files and its own energies of the elements. It then searched each for a lower electronic state, with the spin free and the atoms held. The structures, the band edges, any change in a larger supercell and any hydrogen-like estimate are taken from the first calculation, so those aren't checked.", "levels_above_valence_band": {"(+1/0)": {"VASP_eV": 2.69, "dft_eV": 2.78, "difference_as_percent_of_the_gap": 1.6}, "(0/−1)": {"VASP_eV": 3.4, "dft_eV": 3.45, "difference_as_percent_of_the_gap": 0.9}}, "formation_energy_from_the_elements_in_mid_gap": {"VASP_eV": -0.29, "dft_eV": -0.29, "difference_as_percent": -1.0}, "search_by_charge": {"+1": "It found no state more than 0.05 eV lower.", "0": "It found no state more than 0.05 eV lower.", "−1": "It found no state more than 0.05 eV lower."}}, "g0w0": {"method": "Our DFT code ran G₀W₀ from r²SCAN, without spin–orbit coupling, on the host's own cell, with a k-mesh of 3×3×3, and on the defect's closed shells, with the supercell's 84 sites and one k-point. A closed shell's quasiparticle gives the level with the atoms held, and our own code corrects that for the cell's size, taking its charge as a point. VASP's energy of the relaxation that follows is added where an electron leaves, and subtracted where one arrives. A level that takes several electrons at once is the mean of its steps. These levels weren't converged in the cell's size or checked against measurements, and a d or f level can depend strongly on the functional from which G₀W₀ starts.", "host's_gap_eV": 7.07, "levels": {"(+1/0)": {"r²SCAN's_level_as_percent_of_HSE06's_gap": 47, "G₀W₀'s_level_above_its_valence_band_eV": 3.75, "as_percent_of_its_gap": 53, "steps": [{"from_charge": 1, "to_charge": 0, "G₀W₀'s_level_with_the_atoms_held_eV": 6.4, "r²SCAN's_relaxation_energy_eV": 2.62, "change_in_a_larger_supercell_eV": -0.02, "doubt": "With the atoms held in the first supercell, the carrier may be mixed with its band, so this relaxation energy isn't settled, and the level is less sure."}]}, "(0/−1)": {"r²SCAN's_level_as_percent_of_HSE06's_gap": 59, "G₀W₀'s_level_above_its_valence_band_eV": 3.88, "as_percent_of_its_gap": 55, "steps": [{"from_charge": -1, "to_charge": 0, "G₀W₀'s_level_with_the_atoms_held_eV": 1.84, "r²SCAN's_relaxation_energy_eV": 2.05, "change_in_a_larger_supercell_eV": -0.01}]}}}}, "HSE06": {"method": {"name": "HSE06 supercell at one k-point, with the atoms relaxed from where r²SCAN left them after a search in PBEsol, and corrected for its size, with r²SCAN's changes of energy in a larger supercell of 168 atoms", "program": "Our DFT code, after the semilocal runs in VASP 6.6.1, with our own scripts for the search, the relaxations and the size correction", "known_error": "As it's run here, 19 levels of single donors were 0.10 eV from measured ones on average, or 32% of their mean depth. It gave no value for 1 more, which may be the harder ones. The tests of the method as it's run here weren't blind: the calculation, and our rules for which values count, were refined after results on those cases had been seen, though nothing was fitted to them. With an earlier build of VASP, no larger supercell and the atoms held, a blind test missed our pass mark on 20 donors, whose depths were 0.13 eV from measured ones on average (59% of the mean depth)."}, "values": {"host_band_gap_eV": 5.78, "stable_charges": [1, 0, -1], "further_charges_may_be_stable": true, "transition_levels": [{"charges": "+1/0", "above_valence_band_eV": 2.87, "below_conduction_band_eV": 2.91}, {"charges": "0/-1", "above_valence_band_eV": 3.36, "below_conduction_band_eV": 2.42}], "capture_of_a_carrier": {"charge_before": 1, "captures": "electron", "zero_phonon_line_eV": 2.91, "relaxation_energy_eV": null, "mean_phonon_energy_meV": null, "huang_rhys_factor": null, "classical_barrier_to_nonradiative_capture_eV": null, "emission_peak_if_radiative_eV": null, "emission_width_at_300_K_eV": null}}}, "DD-RSH-CAM": {"method": {"name": "DD-RSH-CAM supercell at one k-point, with the atoms relaxed from where r²SCAN left them after a search in PBEsol, and corrected for its size, with r²SCAN's changes of energy in a larger supercell of 168 atoms", "program": "Our DFT code, after the semilocal runs in VASP 6.6.1, with our own scripts for the search, the relaxations and the size correction", "known_error": "As it's run here, 20 levels of single donors were 0.15 eV from measured ones on average, or 50% of their mean depth, and mostly too deep. The tests of the method as it's run here weren't blind: the calculation, and our rules for which values count, were refined after results on those cases had been seen, though nothing was fitted to them. With an earlier build of VASP, no larger supercell and the atoms held, a blind test missed our pass mark on 17 donors, whose depths were 0.19 eV from measured ones on average (79% of the mean depth)."}, "values": {"host_band_gap_eV": 7.46, "stable_charges": [1, 0, -1], "further_charges_may_be_stable": true, "transition_levels": [{"charges": "+1/0", "above_valence_band_eV": 3.86, "below_conduction_band_eV": 3.59}, {"charges": "0/-1", "above_valence_band_eV": 4.6, "below_conduction_band_eV": 2.85}], "capture_of_a_carrier": {"charge_before": 0, "captures": "hole", "zero_phonon_line_eV": 3.86, "relaxation_energy_eV": 2.75, "mean_phonon_energy_meV": 106, "huang_rhys_factor": 26.0, "classical_barrier_to_nonradiative_capture_eV": 0.11, "emission_peak_if_radiative_eV": null, "emission_width_at_300_K_eV": null}}}}, "agreement": "The functionals r²SCAN, HSE06 and DD-RSH-CAM agree that this defect can turn positive (a donor level) or negative (an acceptor level), and that it is stable at a charge of +1, 0 and −1. A level counts here however deep it is, and needn't dope the crystal. Further charges may be stable in each. Of the levels that can be compared, (+1/0) differs most: r²SCAN, HSE06 and DD-RSH-CAM put it 47%, 50% and 52% of the way up their gaps, and differ by 5% of the gap. These results aren't independent: the hybrids start from r²SCAN's structures and spins, or from each other's, and try no other charge, and r²SCAN takes HSE06's band edges.", "formation_energy_from_the_elements_in_mid_gap": {"about": "The guest comes from its element at 0 K, and any atom that it replaces returns to its own, so no compound limits their chemical potentials. The Fermi level is in the middle of HSE06's gap, and each method has its own lowest charge there. The elements have r²SCAN's structures and magnetic orders in each method, but for weak moments and moves worth under 0.05 eV, and any change that r²SCAN found in a larger supercell is added in each. Unless it's noted otherwise, the r²SCAN and rev-vdW-DF2 values are VASP's, shifted by our DFT code's difference from it on single points in r²SCAN. The HSE06 value comes from the same code and supercells as its levels, with no dispersion forces. The rev-vdW-DF2 value comes from single points in VASP on r²SCAN's structures and spins, at each charge within 0.5 eV of the lowest in r²SCAN. HSE06's and rev-vdW-DF2's formation energies haven't been checked against measurements.", "r²SCAN": {"program": "VASP, shifted towards our DFT code", "charge": 0, "energy_eV": -0.29}, "HSE06": {"program": "our DFT code", "charge": 0, "energy_eV": -0.26, "by_charge_with_fermi_level_at_valence_band_top_eV": {"+1": -3.13, "0": -0.26, "−1": 3.1}}, "rev-vdW-DF2": {"program": "VASP, shifted towards our DFT code", "charge": 0, "energy_eV": -0.36}, "agreement": {"on_the_sign": "they agree", "spread_eV": 0.1, "spread_as_percent_of_the_mean_size": 33}}, "explaining_quantities": {"about": "These are for the first supercell, and the charges that came out stable, except those whose energy is only an estimate. Each functional relaxes from the last one's structure, and stops once it's predicted to gain under 8 meV more (16 in r²SCAN, after its first step), so distances may be a few hundredths of an Å off its own minimum, or still the last one's. One k-point can split bonds that should be equal, by as much as 6% for a soft centre in a narrow gap, and so a splitting of that size doesn't show a real distortion. A guest's move off its site may be false too. Orbitals are Kohn–Sham ones at the supercell's one k-point, which misses the band edges, and count from that functional's own valence-band top with no correction for the cell's charge, so they aren't transition levels. The nearest atoms needn't all be bonded.", "host_band_edges_on_r²SCAN's_structure_with_the_mean_potentials_aligned": {"r²SCAN": {"valence_band_top_eV": 0.0, "conduction_band_bottom_eV": 4.94}, "HSE06": {"valence_band_top_eV": -0.61, "conduction_band_bottom_eV": 5.17}}, "host_static_permittivity_in_r²SCAN_principal_values": [5.0, 5.1, 8.9], "r²SCAN": {"moments_and_shares": "within VASP's atomic spheres", "nearest_atoms_of_the_replaced_atom_Å": {"C": [1.21]}, "by_charge": {"+1": {"nearest_atoms_Å": {"C": [1.21]}, "guest_off_its_site_Å": 0.04, "largest_move_of_a_host_atom_Å": 0.14, "the_cell's_moment_μB": 0, "highest_filled_orbital": {"eV": -0.09, "percent_on_the_guest": 0}, "lowest_empty_orbital": {"eV": 4.48, "percent_on_the_guest": 12}}, "0": {"nearest_atoms_Å": {"C": [1.33]}, "guest_off_its_site_Å": 0.1, "largest_move_of_a_host_atom_Å": 0.46, "the_cell's_moment_μB": 1, "moment_on_the_guest_μB": 0.1, "highest_filled_orbital": {"eV": 1.33, "percent_on_the_guest": 20}, "lowest_empty_orbital": {"eV": 3.66, "percent_on_the_guest": 18}}, "-1": {"nearest_atoms_Å": {"C": [1.38], "Si": [1.65]}, "guest_off_its_site_Å": 0.37, "largest_move_of_a_host_atom_Å": 1.1, "the_cell's_moment_μB": 0, "highest_filled_orbital": {"eV": 1.18, "percent_on_the_guest": 1}, "lowest_empty_orbital": {"eV": 3.93, "percent_on_the_guest": 6}}}}, "HSE06": {"moments_and_shares": "Hirshfeld's and Voronoi's, in our DFT code", "nearest_atoms_of_the_replaced_atom_Å": {"C": [1.2]}, "by_charge": {"+1": {"nearest_atoms_Å": {"C": [1.2]}, "guest_off_its_site_Å": 0.05, "largest_move_of_a_host_atom_Å": 0.14, "the_cell's_moment_μB": 0, "highest_filled_orbital": {"eV": -0.1, "percent_on_the_guest": 0}, "lowest_empty_orbital": {"eV": 5.54, "percent_on_the_guest": 10}}, "0": {"nearest_atoms_Å": {"C": [1.32]}, "guest_off_its_site_Å": 0.12, "largest_move_of_a_host_atom_Å": 0.44, "the_cell's_moment_μB": 1, "moment_on_the_guest_μB": 0.14, "highest_filled_orbital": {"eV": 1.35, "percent_on_the_guest": 14}, "lowest_empty_orbital": {"eV": 4.57, "percent_on_the_guest": 12}}, "-1": {"nearest_atoms_Å": {"C": [1.37], "Si": [1.65]}, "guest_off_its_site_Å": 0.36, "largest_move_of_a_host_atom_Å": 1.09, "the_cell's_moment_μB": 0, "highest_filled_orbital": {"eV": 1.06, "percent_on_the_guest": 1}, "lowest_empty_orbital": {"eV": 4.97, "percent_on_the_guest": 5}}}}, "DD-RSH-CAM": {"moments_and_shares": "Hirshfeld's and Voronoi's, in our DFT code", "nearest_atoms_of_the_replaced_atom_Å": {"C": [1.19]}, "by_charge": {"+1": {"nearest_atoms_Å": {"C": [1.19]}, "guest_off_its_site_Å": 0.05, "largest_move_of_a_host_atom_Å": 0.14, "the_cell's_moment_μB": 0, "highest_filled_orbital": {"eV": -0.11, "percent_on_the_guest": 0}, "lowest_empty_orbital": {"eV": 7.33, "percent_on_the_guest": 8}}, "0": {"nearest_atoms_Å": {"C": [1.31]}, "guest_off_its_site_Å": 0.12, "largest_move_of_a_host_atom_Å": 0.42, "the_cell's_moment_μB": 1, "moment_on_the_guest_μB": 0.14, "highest_filled_orbital": {"eV": 1.24, "percent_on_the_guest": 13}, "lowest_empty_orbital": {"eV": 6.46, "percent_on_the_guest": 11}}, "-1": {"nearest_atoms_Å": {"C": [1.36], "Si": [1.64]}, "guest_off_its_site_Å": 0.36, "largest_move_of_a_host_atom_Å": 1.09, "the_cell's_moment_μB": 0, "highest_filled_orbital": {"eV": 0.98, "percent_on_the_guest": 1}, "lowest_empty_orbital": {"eV": 6.71, "percent_on_the_guest": 4}}}}}, "structure": {"host": {"relaxed_in": "r²SCAN", "relaxed_by": "our DFT code", "cell": {"a": 5.467, "b": 13.926, "c": 4.85}, "sites": [["Si", "8b", 0.097, 0.2023, 0], ["C", "4a", 0, 0, 0.0491], ["N", "8b", 0.0282, 0.0856, 0.0553], ["N", "8b", 0.1257, 0.228, 0.6543]], "starting_structure": "a calculated one from the Materials Project"}, "defect_in_r²SCAN": {"supercell_vectors_Å": [[10.935, 0.0, 0.0], [5.467, -6.963, -7.274], [5.467, 6.963, -7.274]], "the_16_nearest_atoms_from_the_guest_by_charge_Å": {"+1": [["C", -0.18, -1.19, -0.09], ["Si", 0.38, 1.73, -0.3], ["N", -0.37, -2.35, -0.11], ["N", -0.88, 2.54, 0.47], ["N", 1.88, 1.94, 0.46], ["N", 0.5, 1.94, -1.97], ["Si", 2.03, 1.59, 2.15], ["N", 2.38, -0.04, 2.38], ["N", 2.36, -0.04, -2.41], ["N", 0.51, 1.94, 2.88], ["C", 2.55, -1.23, 2.36], ["Si", -0.71, 2.93, 2.15], ["C", 2.54, -1.23, -2.46], ["Si", 2.04, 1.59, -2.72], ["Si", -2.4, 2.94, -0.3], ["N", -3.04, -0.01, 2.38]], "0": [["C", -0.16, -1.18, -0.59], ["Si", 0.35, 1.6, -0.38], ["N", -0.39, -2.27, -0.06], ["N", 1.86, 1.94, 0.38], ["N", -0.87, 2.54, 0.37], ["N", 0.49, 1.92, -2.06], ["Si", 2.02, 1.61, 2.06], ["N", 2.39, -0.01, 2.34], ["N", 0.51, 1.98, 2.8], ["N", 2.45, -0.01, -2.54], ["C", 2.55, -1.21, 2.29], ["Si", -0.7, 2.94, 2.04], ["N", -3.04, 0.01, 2.28], ["Si", -2.38, 2.95, -0.38], ["Si", 2.03, 1.6, -2.8], ["C", 2.57, -1.21, -2.55]], "-1": [["C", 0.44, -1.21, -0.49], ["Si", 0.19, 1.64, -0.06], ["N", -0.17, -2.25, -0.1], ["C", 1.67, -1.16, -1.55], ["N", 1.66, 2.03, 0.76], ["N", 0.31, 2.15, -1.69], ["N", 2.02, 0.01, -2.01], ["N", -1.07, 2.53, 0.76], ["Si", 1.82, 1.59, -2.4], ["N", 2.14, 0.04, 2.7], ["Si", 1.8, 1.68, 2.44], ["N", 2.22, -2.31, -1.85], ["C", 2.32, -1.15, 2.65], ["N", 0.29, 2.06, 3.2], ["Si", -0.79, -3.8, -0.06], ["N", -3.27, 0.09, -2.13]]}}}, "notes": {"on all the methods": ["Charges from +1 to −1 were calculated, in a supercell of 84 atoms whose images lie 10.9 Å apart. There, at one mean-value k-point, away from Γ, VASP relaxed 66 defect structures with PBEsol, and then, with r²SCAN, the best at each charge that the defect held. A relaxation stops, often at its first step in the second functional, once it is predicted to gain under 4 meV more in the first or 8 meV in the second (16 after its first step), and that gain is counted. One that runs out of steps may have up to 50 meV left. The size correction (after Kumagai and Oba) uses a static permittivity of 5.0 to 8.9 by axis. Of the structures in PBEsol, 28 began from random distortions on the reported site, at charges of +1, 0 and −1, and one of these came to no usable end. Where PBEsol left other forms near the best there, the lowest few were relaxed in r²SCAN too. Last, two in PBEsol began from the best structure of a nearby charge. That stage, with its finds carried to nearby charges, lowered the first supercell's own state by 0.43 eV at −1. Each of two sites of N had its own search through the charges. The numbers here are for the site N1, on which the defect costs least in r²SCAN, to within 0.05 eV, at a charge of 0.", "The levels on the other site are only for information, and are from r²SCAN's energies in the first supercell, counted from HSE06's valence-band top. On N2 it costs 0.70 eV less in mid-gap, and has (+1/−1) at 3.94 eV; (−1/−3) at 5.30 eV.", "Only the nearest neighbours are listed, so longer bonds may be left out.", "An element's sites are numbered in the order in which the structure lists them.", "Every value leaves out spin–orbit coupling, which in r²SCAN hardly changes the host's gap.", "The host was relaxed with its symmetry kept. On a coarser k-mesh that both codes took, VASP's gap with the supercell's PAW files differs from our DFT code's in HSE06 by +0.001 eV (+0.0%), and in DD-RSH-CAM by +0.026 eV (+0.4%).", "DD-RSH-CAM's share of exact exchange comes from the electronic permittivity in r²SCAN, and wasn't made self-consistent. Fitted to the screening in the random-phase approximation on r²SCAN's bands, its inverse range is 1.31 Å⁻¹.", "The search can still miss a lower structure. In 91 settled defects of a random sample, twelve further random starting structures at each charge that they held lowered the least energy at some Fermi level by over 0.1 eV in 11, in r²SCAN's first supercell. The median of those falls was 0.4 eV (17% of the gap), and the largest 1.9 eV. Counting unstable charges too, 27 of 424 states fell by over 0.1 eV. This record's values include no such further random structures.", "At a charge of −1, the stage with random starts replaced the search's earlier state, for a gain of under 0.5 eV. That earlier state didn't go on to any larger supercell or hybrid, where it could be the lower. ", "To scale any error here, 0.1 eV is 1.7% of this crystal's gap in HSE06. The tests and other runs of ours that the methods' notes cite mostly used earlier builds of the programs."], "on r²SCAN": ["Aligned by the mean electrostatic potential, HSE06's valence-band top lies 0.61 eV below r²SCAN's, and its conduction-band bottom 0.23 eV above r²SCAN's, whose gap is 4.94 eV with the supercell's settings. Unless it is said below, a deep level stays put while those edges move, so its depth changes by that edge's shift.", "With r²SCAN, VASP also relaxed the states that are stable or nearly so in a larger supercell, of 168 atoms whose images lie 13.9 Å apart, and corrected them likewise. That changed their energies by +0.03 eV at +1, +0.01 eV at 0 and 0.00 eV at −1. The results include those changes, while the structures and the relaxation that follows a capture are the first cell's. Any other charge takes the change of the nearest one that was repeated. Counting from the valence-band top, the first cell alone gave (+1/0) at 2.71 eV; (0/−1) at 3.41 eV.", "At a charge of +1, it has 1 C at 1.21 Å and 1 Si at 1.80 Å, where N had 1 C at 1.20 Å and 1 Si at 1.69 Å. At a charge of 0, with one unpaired electron and 58% of the atoms' spin on one C, it has 1 C at 1.33 Å and 1 Si at 1.68 Å, where N had 1 C at 1.20 Å and 1 Si at 1.69 Å. At a charge of −1, it has 1 C at 1.38 Å and 1 Si at 1.65 Å, where N had 1 C at 1.20 Å and 1 Si at 1.69 Å, and lies 0.4 Å off the site, and 2 C atoms have moved 0.9 to 1.1 Å off their sites.", "By these energies the crystal can't form from N₂ at 1000 K and 1 bar (−1.03 eV for N), so, of the growths that its competing phases allow, the one that needs the least of that gas is taken, whether or not it is the best. These energies put the crystal 82 meV per atom above its competing phases of other formulas, so it is taken as level with them, which narrows the chemical potentials' range or fixes them.", "At a charge of +1 the defect can capture an electron from the conduction-band bottom, which frees 3.08 eV. The atoms then move, by 2.2 amu^½ Å in mass-weighted distance. Any error in HSE06's gap passes into these energies. With the atoms held, the captured electron's level lies near its band as the supercell's own run has that, which needn't be at the edge from which these energies count. So it may be mixed with that band's states, which would weaken the forces, and the relaxation energy, the phonons' energy, the Huang–Rhys factor, the barrier and any emission aren't settled. The electron is taken from its band's edge, though by this method it first traps itself in this crystal, by 1.38 eV, which would lower the zero-phonon line by as much. In our tests of an earlier version of this method in GaN, emission peaks were 0.15 to 0.9 eV too low, or 4 to 26% of its gap.", "The search stops at a charge of −1, though the defect may have room for more electrons. So a level may be missing, and the formation energy too high where the Fermi level is high.", "No growth is in equilibrium with so unstable a crystal. ", "HSE06 often makes so wide a gap too narrow, by a few tenths of an eV or, in the widest, by over 2 eV, so levels may lie further from one edge or both than is given, and one just inside the true gap may be missed. The edges' error also passes into the formation energies of charged states, and of those with a shallow or localised carrier.", "The chemical potentials rest on energies at 0 K in r²SCAN, by our DFT code, of the elements, the host and any competing phases, each relaxed within its symmetry and searched for lower magnetic states in small cells. Those phases were picked from lists of known and predicted crystals by earlier calculations and learned potentials' estimates, so one may have been missed. Unmeasured cells that seem to be only the host with a little of the guest weren't counted.", "The formation energy depends only on the difference between the two chemical potentials, and other pairs may give the same."], "on HSE06": ["Our DFT code then relaxed the perfect cell and three of the defect's structures in HSE06, on the same lattice. The perfect cell's atoms moved by up to 0.01 Å, which gained 0.07 eV, and the defect's structures were given the same moves beforehand. The valence-band top and the gap of 5.78 eV are HSE06's by our DFT code for the crystal's own cell, whose atoms were relaxed likewise, but on a k-mesh and with its symmetry kept. That widened the gap by 0.01 eV.", "At each structure's end our DFT code searched for a lower electronic state, with the net spin free. The atoms were held in that search, so it can miss a state that is lower only once they have moved. For the states that count it found none more than 0.03 eV lower.", "With r²SCAN, VASP also relaxed the states that are stable or nearly so in a larger supercell, of 168 atoms whose images lie 13.9 Å apart, and corrected them likewise. That changed their energies by +0.03 eV at +1, +0.01 eV at 0 and 0.00 eV at −1. HSE06 wasn't run in that cell, and its energies at those charges are given the same changes. Any other charge takes the change of the nearest one that was repeated.", "As the Fermi level rises through the gap, the defect's charge goes from +1 to 0, then −1. (+1/0) lies 2.87 eV above the valence-band top and 2.91 eV below the conduction-band bottom. (0/−1) lies 3.36 eV above the valence-band top and 2.42 eV below the conduction-band bottom.", "Counting from the valence-band top, the study from r²SCAN's energies, in HSE06's gap of 5.77 eV on r²SCAN's structure, has (+1/0) at 2.69 eV; (0/−1) at 3.40 eV.", "At a charge of +1, it has 1 C at 1.20 Å and 1 Si at 1.81 Å, where N had 1 C at 1.20 Å and 1 Si at 1.69 Å. At a charge of 0, with one unpaired electron and 55% of the atoms' spin on one C, it has 1 C at 1.32 Å and 1 Si at 1.68 Å, where N had 1 C at 1.20 Å and 1 Si at 1.69 Å. At a charge of −1, it has 1 C at 1.37 Å and 1 Si at 1.65 Å, where N had 1 C at 1.20 Å and 1 Si at 1.69 Å, and lies 0.4 Å off the site, and 2 C atoms have moved 0.9 to 1.1 Å off their sites.", "The defect's own relaxation in HSE06 gained 0.02 eV at +1, 0.02 eV at 0 and 0.01 eV at −1.", "At a charge of +1 the defect can capture an electron from the conduction-band bottom, which frees 2.91 eV. The atoms then move, by 2.1 amu^½ Å in mass-weighted distance. Any error in HSE06's gap passes into these energies. With the atoms held, the captured electron's level lies near its band as the supercell's own run has that, which needn't be at the edge from which these energies count. So it may be mixed with that band's states, which would weaken the forces, and the relaxation energy, the phonons' energy, the Huang–Rhys factor, the barrier and any emission aren't settled. This hybrid's light, as it's calculated here, wasn't checked against measurement.", "The search stops at a charge of −1, though the defect may have room for more electrons. So a level may be missing where the Fermi level is high.", "HSE06 often makes so wide a gap too narrow, by a few tenths of an eV or, in the widest, by over 2 eV, so levels may lie further from one edge or both than is given, and one just inside the true gap may be missed."], "on DD-RSH-CAM": ["Our DFT code then relaxed the perfect cell and three of the defect's structures in DD-RSH-CAM, on the same lattice. The perfect cell's atoms moved by up to 0.05 Å, which gained 0.36 eV, and the defect's structures were given the same moves beforehand. The valence-band top and the gap of 7.46 eV are DD-RSH-CAM's by our DFT code for the crystal's own cell, whose atoms were relaxed likewise, but on a k-mesh and with its symmetry kept. That widened the gap by 0.04 eV. DD-RSH-CAM's share of exact exchange falls from 100% at short range to 30% at long range, which is the inverse of the crystal's electronic permittivity, and is half way between at 0.4 Å.", "At each structure's end our DFT code searched for a lower electronic state, with the net spin free. The atoms were held in that search, so it can miss a state that is lower only once they have moved. For the states that count it found none more than 0.03 eV lower.", "With r²SCAN, VASP also relaxed the states that are stable or nearly so in a larger supercell, of 168 atoms whose images lie 13.9 Å apart, and corrected them likewise. That changed their energies by +0.03 eV at +1, +0.01 eV at 0 and 0.00 eV at −1. DD-RSH-CAM wasn't run in that cell, and its energies at those charges are given the same changes. Any other charge takes the change of the nearest one that was repeated.", "As the Fermi level rises through the gap, the defect's charge goes from +1 to 0, then −1. (+1/0) lies 3.86 eV above the valence-band top and 3.59 eV below the conduction-band bottom. (0/−1) lies 4.60 eV above the valence-band top and 2.85 eV below the conduction-band bottom.", "Counting from the valence-band top, the study from r²SCAN's energies, in HSE06's gap of 5.8 eV, has (+1/0) at 2.69 eV; (0/−1) at 3.40 eV. That puts (+1/0) 3.08 eV and (0/−1) 2.37 eV below HSE06's conduction-band bottom.", "At a charge of +1, it has 1 C at 1.19 Å and 1 Si at 1.81 Å, where N had 1 C at 1.19 Å and 1 Si at 1.69 Å. At a charge of 0, with one unpaired electron and 57% of the atoms' spin on one C, it has 1 C at 1.31 Å and 1 Si at 1.67 Å, where N had 1 C at 1.19 Å and 1 Si at 1.69 Å. At a charge of −1, it has 1 C at 1.36 Å and 1 Si at 1.64 Å, where N had 1 C at 1.19 Å and 1 Si at 1.69 Å, and lies 0.4 Å off the site, and 2 C atoms have moved 0.9 to 1.1 Å off their sites.", "The defect's own relaxation in DD-RSH-CAM gained 0.02 eV at +1, 0.03 eV at 0 and 0.06 eV at −1.", "At a charge of 0 the defect can capture a hole from the valence-band top, which frees 3.86 eV. The atoms then move, by 2.1 amu^½ Å in mass-weighted distance, and give 2.75 eV to phonons, so the emission peaks at 1.11 eV. Of that relaxation, 0.27 eV is the correction for the cell's size, mostly for the ions' polarisation beyond it. The motion and its forces are only those within the cell. By the forces that set off that motion, the phonons' mean energy is 106 meV, and so the Huang–Rhys factor is 26. That makes the band 1.27 eV wide at half its height in the cold, and 1.29 eV at 300 K. The two states' parabolas cross 0.11 eV up, which is the classical barrier to capture without light. Any error in DD-RSH-CAM's gap passes into these energies. Stiff modes rule the phonons' mean energy, so the Huang–Rhys factor is a lower bound. By these energies so much of what the capture frees goes to phonons that it would hardly give light, so its peak and width are only for information. This hybrid's light, as it's calculated here, wasn't checked against measurement.", "The search stops at a charge of −1, though the defect may have room for more electrons. So a level may be missing where the Fermi level is high."]}, "run_times": ["HSE06 single point, with a search for lower states, in our DFT code, 2 runs (84 atoms): 302 to 1,417 s each on 8 vCPUs (Intel Xeon).", "HSE06 relaxation, with a search for lower states, in our DFT code, 4 runs (84 atoms): 350 to 470 s each on 8 vCPUs (AMD EPYC, Intel Xeon).", "HSE06 band edges of the host in our DFT code, 2 runs (14 atoms): 19 to 24 s each on 16 vCPUs (AMD EPYC, Intel Xeon).", "HSE06 relaxation of the host's own cell in our DFT code (14 atoms): 46 s on 8 vCPUs (Intel Xeon).", "DD-RSH-CAM single point, with a search for lower states, in our DFT code, 2 runs (84 atoms): 174 to 333 s each on 8 vCPUs (AMD EPYC).", "DD-RSH-CAM relaxation, with a search for lower states, in our DFT code, 4 runs (84 atoms): 469 to 3,267 s each on 8 vCPUs (AMD EPYC, Intel Xeon).", "DD-RSH-CAM band edges of the host in our DFT code, 2 runs (14 atoms): 31 to 50 s each on 16 vCPUs (AMD EPYC, Intel Xeon).", "DD-RSH-CAM relaxation of the host's own cell in our DFT code (14 atoms): 86 s on 8 vCPUs (AMD EPYC).", "HSE06 single point of a reference in our DFT code, 2 runs (2 atoms): 6 to 10 s each on 8 vCPUs (AMD EPYC).", "r²SCAN single point, with a search for lower states, in our DFT code, 4 runs (84 atoms): 61 to 108 s each on 8 vCPUs (AMD EPYC, Intel Xeon).", "r²SCAN single point of a reference in our DFT code, 2 runs (2 atoms): 3 to 9 s each on 8 vCPUs (AMD EPYC).", "G₀W₀ of the host in our DFT code (14 atoms): 33 s on 16 vCPUs (Intel Xeon).", "G₀W₀ of a doped supercell in our DFT code, 2 runs (84 atoms): 175 to 268 s each on 16 vCPUs (Intel Xeon)."]}